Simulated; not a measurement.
{"reaction": "Fe(CO)4(CNMe) → Fe(CO)4 + CNMe", "what": "Loss of CNMe from tetracarbonyl(methyl isocyanide)iron as a neutral molecule, in the gas", "ligands": {"CO": "carbonyl", "CNMe": "methyl isocyanide"}, "about": "Each species is calculated as one uncharged molecule in vacuum, in its lowest form found, whatever its form in a real solid, liquid or vapour. Molecules are chosen to fill series, and some have never been made.", "series": ["Loss of L from Fe(CO)4L as a neutral molecule, in the gas"], "method": {"program": "The DFT code, in Gaussian basis sets, with all electrons and scalar relativity (X2C).", "structures": "Shapes, conformers and spins were searched with the learned potential OrbMol-v2. The lowest few of each spin were then relaxed in PBE0-D3(BJ), which also gave the harmonic vibrations. That used x2c-TZVPPall on C and H, and the energies' basis on other atoms.", "energies": "Single points on those structures, each with a search for lower electronic states, in x2c-TZVPPall (quadruple zeta from K on) with added diffuse functions, and with no counterpoise correction. Open shells are unrestricted, and so is a singlet where that lowers it. Each species has the spin that is lowest in ωB97M-V, which is the main method. ωB97M(2) is a double hybrid. Its second-order term can fail badly for a partly filled d shell, above all in the first row.", "CCSD(T)": "On restricted Hartree–Fock orbitals, in x2c-TZVPPall, plus MP2's change on going to x2c-QZVPPall with added diffuse functions. Hf to Hg instead have cc-pwCVTZ-PP and cc-pwCVQZ-PP, with core potentials. The valence is correlated, with any shells just under it, and the rest is frozen. It isn't extrapolated to a complete basis.", "thermal_terms": "An ideal gas at 1 bar, of rigid rotors with PBE0-D3(BJ)'s unscaled harmonic vibrations. The entropy of modes under about 100 cm⁻¹ is damped by Grimme's formula. Only one conformer counts, so entropies and free energies of floppy molecules are rough. All the methods share these terms, and the spin–orbit shift.", "charges_and_bond_orders": "Intrinsic charges and spin populations come from the DFT code's own form of intrinsic atomic orbitals, and bond orders are Wiberg–Mayer indices in similar orbitals.", "spin_orbit_coupling": "Only degenerate radicals' first-order lowering is counted, from their PBE0 orbitals, or for a free atom from the DFT code's built-in PBE atom."}, "check_against_measurements": "On 25 measured binding enthalpies of neutral ligands (mostly CO on transition metals, and amines and ethers on group 13), ωB97M-V is off by a mean of 13 kJ/mol (12%), and misses the marks that were set beforehand. Its changes between like molecules are 52% off, and 23 of the 27 clear ones have the right sign. The other methods' mean errors are PBE0-D3(BJ) 14% (a miss), r²SCAN-D4 17% (a miss), ωB97M(2) 27% (a miss), CCSD(T) 9.9% on 18. CCSD(T)'s leaves out 2 cases with a free Cu atom or opposed spins, withheld by a rule made after this check showed that such values can be far off.", "check_of_the_search": "Of 139 random reactions that were searched again, with 2.5 times the effort and other random starts, 0 of 263 species and 2 of 32 saddles came out over 4 kJ/mol lower. The largest fall in a barrier was 41 kJ/mol (13%). The reaction enthalpies moved by a mean of 0.1 kJ/mol (0.04%). That leaves out 1 whose repeat hadn't ended.", "doubts": ["Some of these results are doubtful; see the notes after them."], "products_less_reactants": {"enthalpy_at_298_K_kJ_per_mol": {"ωB97M-V": 154.7, "PBE0-D3(BJ)": 176.6, "r²SCAN-D4": 198.4, "ωB97M(2)": 278.9, "CCSD(T)": 212.7}, "agreement": "The 5 values agree on its sign. They span 124 kJ/mol, or 80% of ωB97M-V's.", "its_parts_kJ_per_mol": {"ωB97M-V electronic energy": 165.7, "spin–orbit shift": 0.0, "PBE0-D3(BJ) zero-point energy": -13.1, "heating to 298 K": 2.0}, "PBE0-D3(BJ)_entropy_at_298_K_J_per_mol_K": 173, "ωB97M-V_Gibbs_energy_at_1_bar_kJ_per_mol": {"298 K": 103, "500 K": 66, "700 K": 28}, "D3(BJ)_dispersion's_part_of_PBE0's_value_kJ_per_mol": 12.4}, "the_broken_bond_in_PBE0-D3(BJ)": {"ligand": "CNMe", "distances_Å": {"Fe–C": 1.844}, "bond_order": 0.64, "relaxed_force_constant_N_per_m": 255, "ligand's_intrinsic_charge_e": 0.08, "ligand's_Bader_charge_e": 0.04, "electronic_energy_to_part_the_unrelaxed_fragments_kJ_per_mol": 262, "their_relaxation_afterwards_kJ_per_mol": {"the rest": -74, "the ligand": 0}}, "ceilings_on_the_rate": {"method": "A rough ceiling, as no path was searched: the equilibrium constant, times the rate at which the two products would rejoin if every collision of hard spheres 5 Å across did so, and at most kT/h. A barrier to rejoining, a change of spin or the need to line up makes the real rate lower, perhaps by powers of ten. It's the forward rate alone, in the high-pressure limit, so a small molecule at a reactor's pressure can be far slower, and a surface far faster. The rates aren't checked against measurements, and an error of 10 kJ/mol changes one 8-fold at 300 °C. The methods share their entropies, whose error can be tenfold too, and isn't in the spread.", "200 °C": {"log10_of_the_rate_per_s": {"ωB97M-V": 2.0, "PBE0-D3(BJ)": -0.4, "r²SCAN-D4": -2.8, "ωB97M(2)": -11.7, "CCSD(T)": -4.4}, "spread_across_methods_in_powers_of_ten": 13.7, "in_ωB97M-V": {"set_by": "the products' parting", "ΔH_kJ_per_mol": 154, "log10_of_the_prefactor_of_exp(−ΔH/RT)_per_s": 19.0}}, "300 °C": {"log10_of_the_rate_per_s": {"ωB97M-V": 5.0, "PBE0-D3(BJ)": 3.0, "r²SCAN-D4": 1.1, "ωB97M(2)": -6.3, "CCSD(T)": -0.2}, "spread_across_methods_in_powers_of_ten": 11.3, "in_ωB97M-V": {"set_by": "the products' parting", "ΔH_kJ_per_mol": 153, "log10_of_the_prefactor_of_exp(−ΔH/RT)_per_s": 19.0}}, "400 °C": {"log10_of_the_rate_per_s": {"ωB97M-V": 7.2, "PBE0-D3(BJ)": 5.5, "r²SCAN-D4": 3.8, "ωB97M(2)": -2.5, "CCSD(T)": 2.7}, "spread_across_methods_in_powers_of_ten": 9.6, "in_ωB97M-V": {"set_by": "the products' parting", "ΔH_kJ_per_mol": 151, "log10_of_the_prefactor_of_exp(−ΔH/RT)_per_s": 18.9}}}, "species": [{"species": "Fe(CO)4(CNMe)", "name": "tetracarbonyl(methyl isocyanide)iron", "formula": "C6H3FeNO4", "spin": "singlet", "spins_tried": ["singlet", "triplet"], "starts_relaxed": {"by the learned potential": 37, "by DFT, until clearly higher": 3}, "in_PBE0-D3(BJ)": {"bonds_to_the_centre": [{"ligand": "CO", "count": 4, "distances_Å": {"Fe–C": 1.779}, "bond_order": 0.78, "relaxed_force_constant_N_per_m": 300, "ligand's_intrinsic_charge_e": -0.17}, {"ligand": "CNMe", "count": 1, "distances_Å": {"Fe–C": 1.844}, "bond_order": 0.64, "relaxed_force_constant_N_per_m": 255, "ligand's_intrinsic_charge_e": 0.08}], "angles_degrees": {"C–Fe–C": [89, 90, 91, 119, 121, 179]}, "centre's_charge_e": {"intrinsic": 0.53, "Bader": 0.73}, "dipole_moment_D": 5.61, "highest_filled_level_eV": -6.53, "orbital_gap_eV": 5.97, "zero_point_energy_kJ_per_mol": 217.5, "entropy_at_298_K_J_per_mol_K": 485, "strongest_harmonic_infrared_bands_[cm⁻¹,km/mol]": [[681, 271], [2079, 2769], [2108, 470], [2164, 680], [2316, 649]], "atoms_Å": "Fe 0.000 0.000 0.000; C -0.617 1.159 -1.201; O -1.016 1.891 -1.981; C -1.145 -0.857 1.058; O -1.881 -1.413 1.731; C 0.193 1.306 1.197; O 0.319 2.142 1.958; C 1.735 -0.381 0.099; O 2.846 -0.639 0.155; C -0.179 -1.335 -1.259; N -0.283 -2.168 -2.059; C -0.394 -3.166 -3.045; H -1.091 -2.845 -3.819; H -0.758 -4.091 -2.597; H 0.582 -3.347 -3.497"}}, {"species": "Fe(CO)4", "name": "tetracarbonyliron", "formula": "C4FeO4", "spin": "triplet", "⟨S²⟩_in_ωB97M-V": 2.028, "spins_tried": ["singlet", "triplet"], "electronic_energies_of_other_low_spins_over_this_one_kJ_per_mol": {"singlet": {"ωB97M-V": 43.4, "PBE0-D3(BJ)": 39.7, "r²SCAN-D4": 29.1, "ωB97M(2)": -34.8}}, "starts_relaxed": {"by the learned potential": 34, "by DFT, until clearly higher": 4}, "in_PBE0-D3(BJ)": {"bonds_to_the_centre": [{"ligand": "CO", "count": 2, "distances_Å": {"Fe–C": 1.818}, "bond_order": 0.77, "relaxed_force_constant_N_per_m": 229, "ligand's_intrinsic_charge_e": -0.17}, {"ligand": "CO", "count": 2, "distances_Å": {"Fe–C": 1.844}, "bond_order": 0.74, "relaxed_force_constant_N_per_m": 212, "ligand's_intrinsic_charge_e": -0.13}], "angles_degrees": {"C–Fe–C": [97, 99, 151]}, "centre's_charge_e": {"intrinsic": 0.59, "Bader": 0.76}, "centre's_intrinsic_spin_population": 1.63, "dipole_moment_D": 1.11, "highest_filled_level_eV": -6.86, "orbital_gap_eV": 3.75, "zero_point_energy_kJ_per_mol": 85.5, "entropy_at_298_K_J_per_mol_K": 413, "strongest_harmonic_infrared_bands_[cm⁻¹,km/mol]": [[439, 44], [526, 64], [559, 83], [2094, 1078], [2106, 2734]], "atoms_Å": "Fe 0.000 0.000 0.000; C 0.174 -1.719 -0.566; O 0.274 -2.796 -0.920; C -1.809 0.006 0.181; O -2.941 0.002 0.293; C 0.143 0.866 -1.621; O 0.186 1.359 -2.643; C 0.480 -0.215 1.768; O 0.734 -0.396 2.859"}}, {"species": "CNMe", "name": "methyl isocyanide", "formula": "C2H3N", "smiles": "[C-]#[N+]C", "spin": "singlet"}], "notes_on_the_results": {"doubts": ["ωB97M-V's reaction energy is 58 kJ/mol below CCSD(T)'s 224 (both electronic), so the main value is unsure.", "The reaction energy by ωB97M(2) lies 81 kJ/mol outside the range of ωB97M-V, PBE0-D3(BJ) and r²SCAN-D4. Either side may be wrong, as where one determinant describes a species badly.", "The methods disagree on the spin of Fe(CO)4: the singlet is lower in ωB97M(2). Every value is for the triplet.", "CCSD(T) is unsure for Fe(CO)4, whose T1 diagnostic is 0.046."]}, "run_times": ["search over shapes, conformers and spins, with the learned potential OrbMol-v2, 3 runs (6 to 15 atoms): 15 to 100 s each on 4 vCPUs (AMD EPYC, Intel Xeon).", "PBE0-D3(BJ) relaxations and vibrations, in the DFT code (15 atoms): 913 s on 8 vCPUs (AMD EPYC).", "single points in four functionals, with PBE0's charges and bond orders, in the DFT code (15 atoms): 226 s on 8 vCPUs (AMD EPYC).", "PBE0-D3(BJ) relaxations and vibrations, in the DFT code, 2 runs (6 to 9 atoms): 20 to 2,330 s each on 4 vCPUs (AMD EPYC).", "single points in four functionals, with PBE0's charges and bond orders, in the DFT code, 3 runs (6 to 9 atoms): 32 to 347 s each on 4 vCPUs (AMD EPYC).", "CCSD(T) in a triple-zeta basis, and MP2 in a quadruple-zeta one, in the DFT code, 2 runs (9 to 15 atoms): 1,454 to 1,869 s each on 16 vCPUs (AMD EPYC).", "CCSD(T) in a triple-zeta basis, and MP2 in a quadruple-zeta one, in the DFT code (6 atoms): 10 s on 4 vCPUs (AMD EPYC).", "PBE0-D3(BJ) single points of the two unrelaxed fragments, in the DFT code (9 atoms): 34 s on 4 vCPUs (AMD EPYC)."]}